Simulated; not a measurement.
{"formula": "In2SbAs", "space_group": "P-4m2", "property": "Raman spectrum", "method": {"name": "harmonic modes at Γ, from force constants by displacements in r²SCAN+rVV10", "program": "The DFT code, with our own scripts for the modes and their symmetries", "known_error": "In our tests on 8 metals, half of 23 measured Raman lines were met within 2.1%, but three were 13 to 15% off."}, "notes": ["Only a few kinds of bond are examined in naming a mode's motion, so it may also stretch others.", "The lines' areas aren't calculated.", "The k-points can move a metal's low modes far: in our tests a denser mesh raised one by half in one metal, and made a large imaginary one real in another.", "The values leave out spin–orbit coupling."], "caution": "Some of these results are doubtful; see the notes after them.", "values": {"lines_allowed_by_symmetry": 6, "strongest_line_cm-1": null, "strongest_line_percent_of_area": null, "strongest_line_efficiency_1e-9_per_cm_per_sr": null, "total_efficiency_1e-9_per_cm_per_sr": null, "lines": [{"frequency_cm-1": 44, "symmetry": "E", "kinetic_energy_and_motion": "In 64%, Sb 20%, As 16%"}, {"frequency_cm-1": 160, "symmetry": "A1", "kinetic_energy_and_motion": "In 100%"}, {"frequency_cm-1": 165, "symmetry": "B2", "kinetic_energy_and_motion": "Sb 67%, As 22%; stretches In–Sb"}, {"frequency_cm-1": 182, "symmetry": "E", "kinetic_energy_and_motion": "Sb 52%, In 48%; stretches In–Sb"}, {"frequency_cm-1": 199, "symmetry": "B2", "kinetic_energy_and_motion": "As 60%, In 35%; stretches In–As"}, {"frequency_cm-1": 202, "symmetry": "E", "kinetic_energy_and_motion": "As 66%, In 34%; stretches In–As"}], "optical_modes_by_where_symmetry_allows_them": {"Raman": "A1", "Raman and infrared": "2B2 + 3E"}}, "structure": {"cell": {"a": 4.456, "c": 6.309}, "sites": [["In", "2g", 0, 0.5, 0.2669], ["Sb", "1a", 0, 0, 0], ["As", "1c", 0.5, 0.5, 0.5]], "relaxed_in": "r²SCAN+rVV10", "starting_structure": "an ordered model of a disordered alloy, made by putting other elements into a structure from the Materials Project or the Crystallography Open Database and relaxing it with the learned potential PET-OMat"}, "ground_state": {"method": "r²SCAN+rVV10", "program": "dft", "energy_above_hull_meV_per_atom": 23, "magnetic_order": "none"}, "notes_on_the_results": {"notes": ["In r²SCAN+rVV10 the crystal has no gap, so any laser would be in resonance.", "A separate calculation of its harmonic spectrum, by frozen waves, found no imaginary mode at its own wavevectors.", "The remaining notes are on the crystal's structure and ground state.", "Another structure of this formula, one from Alexandria in space group I-42d, lies 13 meV per atom below the crystal.", "The ground state's bands, in r²SCAN+rVV10, touch or overlap only slightly, and that functional can close a real gap."]}, "run_times": {"this_property": ["r²SCAN+rVV10 finite-difference Γ-point phonons with their ground state (4 atoms, 1,694 k-points): 2.5 min on 16 vCPUs (AMD EPYC)."]}}